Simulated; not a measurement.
{"formula": "WO2(TeO3)", "space_group": "Cc", "property": "spontaneous polarisation and its reversal", "method": {"name": "r²SCAN, by the Berry phase along a path from a relaxed non-polar structure, at 0 K", "program": "The DFT code, with our own scripts for that structure, the path, the branch and the barrier", "known_error": "In our tests on 22 ferroelectric phases, the polarisation at 0 K was typically 28% from the one measured at finite temperature and usually too high, by half or more in all five with barriers under 5 meV per atom. At worst it was 6.6 times the measured one in SrBi₂Ta₂O₉ and 3.5 times in Sn₂P₂S₆, or 1.9 and 2.3 times other published values, which we took up only after seeing those misses. No measurement tests the barrier or the field."}, "notes": ["The polarisation is the change from the reference, a non-polar structure halfway to the reversed crystal, on the one branch that the Berry phase follows over 5 points of a path from there to the crystal, which are interpolated and not relaxed. It is the charge that this route carries, and one that moves other atoms, or turns whole molecules, can give another size or the opposite sign.", "The components add as vectors along the cell's oblique axes, and so aren't projections.", "The reference was relaxed with its symmetry held, and is given with its own axes, origin and order of sites.", "The shifts of the crystal's sites run from the reference to the crystal, and are measured from the mean of the O atoms.", "The reference is the top of the path. Another route could be easier.", "The ideal field comes from the path's steepest slope of the energy against the polarisation, with the whole crystal turning over at once. Real crystals switch at far lower fields, by moving the walls between domains, if they don't break down first.", "Of two far references that were found, DFT was given only the one that a learned potential, PET-OMat, chose after relaxing each itself. No value here is the potential's.", "References were sought only in the crystal's primitive cell. An antipolar order that needs a larger cell wasn't tried, and could lie far lower, even below the crystal.", "The values leave out spin–orbit coupling.", "The remaining notes are on the crystal's structure and ground state.", "The gap in r²SCAN is typically 20 to 30% too narrow, by our tests."], "caution": "Some of these results are doubtful; see the notes after them.", "structure": {"cell": {"a": 8.432, "b": 6.628, "c": 7.568, "beta": 110.94}, "sites": [["W", "4a", 0, 0.0067, 0], ["Te", "4a", 0.0165, 0.4672, 0.7432], ["O", "4a", 0.0249, 0.2836, 0.5506], ["O", "4a", 0.2176, 0.0424, 0.0532], ["O", "4a", 0.2494, 0.446, 0.8841], ["O", "4a", 0.4468, 0.2216, 0.3912], ["O", "4a", 0.4859, 0.4298, 0.7228]], "relaxed_in": "r²SCAN", "starting_structure": "a calculated one from the Alexandria database"}, "values": {"spontaneous_polarisation_μC_per_cm2": 64.6, "switching_barrier_upper_bound_meV_per_atom": 17.1, "polar_well_depth_upper_bound_meV_per_atom": 17.1, "ideal_switching_field_upper_bound_MV_per_cm": 4.7, "its_components_along_the_axes_μC_per_cm2": {"a": 58.0, "c": 55.9}, "quanta_between_branches_μC_per_cm2": {"a": 68.4, "c": 61.4}, "shifts_along_the_polarisation_Å": {"W": 0.2, "Te": 0.25, "O1": 0.0, "O2": -0.05, "O3": 0.02, "O4": 0.01, "O5": 0.01}, "reference_band_gap_eV": 1.63, "reference_energy_above_the_crystal_meV_per_atom": 17.1, "reference_structure": {"space_group": "C2/c", "cell": {"a": 8.247, "b": 6.616, "c": 7.452, "beta": 111.8}, "sites": [["W", "4a", 0, 0, 0], ["Te", "4e", 0, 0.4742, 0.25], ["O", "4e", 0, 0.9345, 0.25], ["O", "8f", 0.0414, 0.2845, 0.0784], ["O", "8f", 0.2384, 0.0495, 0.5874]]}}, "ground_state": {"method": "r²SCAN", "program": "dft", "energy_above_hull_meV_per_atom": 47, "magnetic_order": "none"}, "notes_on_the_results": {"notes": ["The path has a gap at every point that was calculated.", "The search went on to far references, which take a large shear, or a shift of over 1.2 Å for some atom or 0.56 Å as a root mean square. Their paths' values are printed only for comparison, since a real crystal may well not switch by so long a route.", "A far one, in space group P-1, lies 31.9 meV per atom above the crystal. Its unrelaxed path's barrier is 1274 meV per atom, and it carries 175 μC/cm²."]}, "run_times": {"this_property": ["r²SCAN relaxation, 4 runs (14 atoms): from 10 s (48 k-points, 9 steps) to 18 s (60 k-points, 16 steps) on 16 vCPUs (AMD EPYC), summing to 52 s.", "r²SCAN single point (14 atoms, 243 k-points): 9 s on 16 vCPUs (AMD EPYC).", "r²SCAN single point with band energies, 2 runs (14 atoms): 5 s (48 k-points, bands at 108 k-points) and 15 s (60 k-points, bands at 185 k-points) on 16 vCPUs (AMD EPYC).", "r²SCAN single point with band energies, 2 runs (14 atoms): 11 s (48 k-points, bands at 38 k-points) and 19 s (60 k-points, bands at 44 k-points) on 4 vCPUs (AMD EPYC).", "r²SCAN single point with Berry-phase polarisation, 24 runs (14 atoms, 245 k-points): 9 to 24 s each on 16 vCPUs (AMD EPYC), summing to 6.5 min.", "The learned potential PET-OMat, screening of polarisation-switching paths (14 atoms, 2 paths): 21 s on 4 vCPUs (AMD EPYC).", "Together these used 2.1 vCPU-hours."]}}